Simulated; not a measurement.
{"series": "Binding of L, with a charge of 0, to give Co(II) with 2 × L, at a net charge of +2", "what_changes": "the ligand L", "about": "These values are gathered from the members' own records, and the series may have further members that aren't given here. A pair of members is compared in the methods that have both. The methods disagree on it if two put it in opposite orders, each by more than any stated margin, and it's otherwise too close to tell if one is within that margin. Signs are counted likewise. A percentage is null where the mean size is within the margin. Agreement between methods doesn't show that they're right.", "quantities": [{"quantity": "log₁₀ K of binding, with 12 outer waters", "methods_and_checks": ["Single points in def2-TZVPD and SMD water, with any CCSD(T) in a local approximation (DLPNO) and near its basis limit, on B3LYP-D4's structures and vibrations of the lowest forms that a learned potential proposed, at 25 °C. Any CCSD(T) has ωB97M-V's outer waters. All methods share their arrangements, which scatter by about 6 kJ/mol a solute, so small differences between members may be chance. Against 553 binding constants that were measured, or follow from measured constants, ωB97M-V's values with 12 outer waters were 2.5 powers of ten off on average (50% of their mean size), with a mean error of +1.8. The other methods' average misses were: PBE0-D3(BJ) 3.3, r²SCAN-D4 2.9, CCSD(T) 2.5 (on 131). Between like-charged cases that differ only in the ion or the ligand, the 2741 changes were off by 67% of their measured mean size, and 92% of the 1754 of a power of ten or more had the right sign. Within one oxidation state, the 2708 changes were off by 67% of their measured mean size, and 92% of the 1736 of a power of ten or more had the right sign. The check of ωB97M-V, whose marks were 2 powers of ten, 50% and 85%, was missed."], "members": [{"member": "1,2,4-triazole, as C₂H₃N₃", "note": "[Co(C₂H₃N₃)(H₂O)₅]²⁺ + C₂H₃N₃ ⇌ [Co(C₂H₃N₃)₂(H₂O)₄]²⁺ + H₂O.", "ωB97M-V": 3.3, "PBE0-D3(BJ)": 3.7, "r²SCAN-D4": 3.6}, {"member": "ammonia, as NH₃", "note": "[Co(NH₃)(H₂O)₅]²⁺ + NH₃ ⇌ [Co(NH₃)₂(H₂O)₄]²⁺ + H₂O.", "ωB97M-V": 3.7, "PBE0-D3(BJ)": 3.9, "r²SCAN-D4": 3.1}, {"member": "benzotriazole, as C₆H₅N₃", "note": "[Co(C₆H₅N₃)(H₂O)₅]²⁺ + C₆H₅N₃ ⇌ [Co(C₆H₅N₃)₂(H₂O)₄]²⁺ + H₂O.", "ωB97M-V": 4.0, "PBE0-D3(BJ)": 2.8, "r²SCAN-D4": 3.2}, {"member": "ethanolamine, as C₂H₇NO", "note": "[Co(C₂H₇NO)(H₂O)₄]²⁺ + C₂H₇NO ⇌ [Co(C₂H₇NO)₂(H₂O)₂]²⁺ + 2 H₂O.", "ωB97M-V": 5.2, "PBE0-D3(BJ)": 6.1, "r²SCAN-D4": 5.3}, {"member": "ethylenediamine, as C₂H₈N₂", "note": "[Co(C₂H₈N₂)(H₂O)₄]²⁺ + C₂H₈N₂ ⇌ [Co(C₂H₈N₂)₂(H₂O)₂]²⁺ + 2 H₂O. Its record lists a doubt.", "ωB97M-V": 8.7, "PBE0-D3(BJ)": 9.0, "r²SCAN-D4": 7.9}, {"member": "hydroxylamine, as NH₂OH", "note": "[Co(NH₂OH)(H₂O)₅]²⁺ + NH₂OH ⇌ [Co(NH₂OH)₂(H₂O)₄]²⁺ + H₂O.", "ωB97M-V": 3.1, "PBE0-D3(BJ)": 3.4, "r²SCAN-D4": 3.2}, {"member": "imidazole, as C₃H₄N₂", "note": "[Co(C₃H₄N₂)(H₂O)₅]²⁺ + C₃H₄N₂ ⇌ [Co(C₃H₄N₂)₂(H₂O)₄]²⁺ + H₂O.", "ωB97M-V": 3.1, "PBE0-D3(BJ)": 1.9, "r²SCAN-D4": 1.9}, {"member": "pyrazole, as C₃H₄N₂", "note": "[Co(C₃H₄N₂)(H₂O)₅]²⁺ + C₃H₄N₂ ⇌ [Co(C₃H₄N₂)₂(H₂O)₄]²⁺ + H₂O.", "ωB97M-V": 4.3, "PBE0-D3(BJ)": 3.9, "r²SCAN-D4": 4.3}], "agreement": {"margin": 0.5, "all methods": {"on_each_member's_sign": {"agree": 8, "disagree": 0}, "on_each_pair's_order": {"agree": 16, "disagree": 2, "too_close_to_tell": 10}}, "PBE0-D3(BJ) against ωB97M-V": {"on_each_member's_sign": {"agree": 8, "disagree": 0}, "on_each_pair's_order": {"agree": 16, "disagree": 2, "too_close_to_tell": 10}, "mean_difference": -0.0875, "mean_absolute_difference_as_percent_of_the_mean_size": 13.8, "mean_absolute_difference_in_changes_between_members_as_percent_of_their_mean_size": 47.0}, "r²SCAN-D4 against ωB97M-V": {"on_each_member's_sign": {"agree": 8, "disagree": 0}, "on_each_pair's_order": {"agree": 19, "disagree": 0, "too_close_to_tell": 9}, "mean_difference": -0.362, "mean_absolute_difference_as_percent_of_the_mean_size": 11.0, "mean_absolute_difference_in_changes_between_members_as_percent_of_their_mean_size": 34.5}}}, {"quantity": "log₁₀ K of binding, with no outer waters", "methods_and_checks": ["Single points in def2-TZVPD and SMD water, with any CCSD(T) in a local approximation (DLPNO) and near its basis limit, on B3LYP-D4's structures and vibrations of the lowest forms that a learned potential proposed, at 25 °C. Each species' form was chosen by ωB97M-V, allowing for outer waters, and so needn't be its lowest without them, or in another method. Against 553 binding constants that were measured, or follow from measured constants, ωB97M-V's values with no outer waters were 9.3 powers of ten off on average (185% of their mean size), with a mean error of +9.3. The other methods' average misses were: PBE0-D3(BJ) 10.0, r²SCAN-D4 10.1, LC-ωPBE-D3(BJ) 10.4, CCSD(T) 9.1 (on 188). Between like-charged cases that differ only in the ion or the ligand, the 2741 changes were off by 121% of their measured mean size, and 93% of the 1754 of a power of ten or more had the right sign. Within one oxidation state, the 2708 changes were off by 120% of their measured mean size, and 93% of the 1736 of a power of ten or more had the right sign. The check of ωB97M-V, whose marks were 2 powers of ten, 50% and 85%, was missed."], "members": [{"member": "1,2,4-triazole, as C₂H₃N₃", "note": "[Co(C₂H₃N₃)(H₂O)₅]²⁺ + C₂H₃N₃ ⇌ [Co(C₂H₃N₃)₂(H₂O)₄]²⁺ + H₂O.", "ωB97M-V": -0.6, "PBE0-D3(BJ)": -0.1, "r²SCAN-D4": -0.4, "LC-ωPBE-D3(BJ)": 0.4}, {"member": "ammonia, as NH₃", "note": "[Co(NH₃)(H₂O)₅]²⁺ + NH₃ ⇌ [Co(NH₃)₂(H₂O)₄]²⁺ + H₂O.", "ωB97M-V": 3.8, "PBE0-D3(BJ)": 4.5, "r²SCAN-D4": 4.1, "LC-ωPBE-D3(BJ)": 4.8}, {"member": "benzotriazole, as C₆H₅N₃", "note": "[Co(C₆H₅N₃)(H₂O)₅]²⁺ + C₆H₅N₃ ⇌ [Co(C₆H₅N₃)₂(H₂O)₄]²⁺ + H₂O.", "ωB97M-V": 1.9, "PBE0-D3(BJ)": 1.8, "r²SCAN-D4": 1.9, "LC-ωPBE-D3(BJ)": 3.0}, {"member": "ethanolamine, as C₂H₇NO", "note": "[Co(C₂H₇NO)(H₂O)₄]²⁺ + C₂H₇NO ⇌ [Co(C₂H₇NO)₂(H₂O)₂]²⁺ + 2 H₂O.", "ωB97M-V": 5.8, "PBE0-D3(BJ)": 6.3, "r²SCAN-D4": 5.9, "LC-ωPBE-D3(BJ)": 7.4}, {"member": "ethylenediamine, as C₂H₈N₂", "note": "[Co(C₂H₈N₂)(H₂O)₄]²⁺ + C₂H₈N₂ ⇌ [Co(C₂H₈N₂)₂(H₂O)₂]²⁺ + 2 H₂O. Its record lists a doubt.", "ωB97M-V": 9.7, "PBE0-D3(BJ)": 10.7, "r²SCAN-D4": 9.7, "LC-ωPBE-D3(BJ)": 12.1}, {"member": "hydroxylamine, as NH₂OH", "note": "[Co(NH₂OH)(H₂O)₅]²⁺ + NH₂OH ⇌ [Co(NH₂OH)₂(H₂O)₄]²⁺ + H₂O.", "ωB97M-V": 3.2, "PBE0-D3(BJ)": 4.2, "r²SCAN-D4": 3.9, "LC-ωPBE-D3(BJ)": 4.3}, {"member": "imidazole, as C₃H₄N₂", "note": "[Co(C₃H₄N₂)(H₂O)₅]²⁺ + C₃H₄N₂ ⇌ [Co(C₃H₄N₂)₂(H₂O)₄]²⁺ + H₂O.", "ωB97M-V": 3.5, "PBE0-D3(BJ)": 3.9, "r²SCAN-D4": 3.7, "LC-ωPBE-D3(BJ)": 4.6}, {"member": "pyrazole, as C₃H₄N₂", "note": "[Co(C₃H₄N₂)(H₂O)₅]²⁺ + C₃H₄N₂ ⇌ [Co(C₃H₄N₂)₂(H₂O)₄]²⁺ + H₂O.", "ωB97M-V": 1.5, "PBE0-D3(BJ)": 2.0, "r²SCAN-D4": 1.7, "LC-ωPBE-D3(BJ)": 2.5}], "agreement": {"margin": 0.5, "all methods": {"on_each_member's_sign": {"agree": 7, "disagree": 0, "too_close_to_tell": 1}, "on_each_pair's_order": {"agree": 24, "disagree": 0, "too_close_to_tell": 4}}, "PBE0-D3(BJ) against ωB97M-V": {"on_each_member's_sign": {"agree": 7, "disagree": 0, "too_close_to_tell": 1}, "on_each_pair's_order": {"agree": 24, "disagree": 0, "too_close_to_tell": 4}, "mean_difference": 0.562, "mean_absolute_difference_as_percent_of_the_mean_size": 15.7, "mean_absolute_difference_in_changes_between_members_as_percent_of_their_mean_size": 11.3}, "r²SCAN-D4 against ωB97M-V": {"on_each_member's_sign": {"agree": 7, "disagree": 0, "too_close_to_tell": 1}, "on_each_pair's_order": {"agree": 24, "disagree": 0, "too_close_to_tell": 4}, "mean_difference": 0.213, "mean_absolute_difference_as_percent_of_the_mean_size": 5.7, "mean_absolute_difference_in_changes_between_members_as_percent_of_their_mean_size": 6.7}, "LC-ωPBE-D3(BJ) against ωB97M-V": {"on_each_member's_sign": {"agree": 7, "disagree": 0, "too_close_to_tell": 1}, "on_each_pair's_order": {"agree": 24, "disagree": 0, "too_close_to_tell": 4}, "mean_difference": 1.29, "mean_absolute_difference_as_percent_of_the_mean_size": 34.3, "mean_absolute_difference_in_changes_between_members_as_percent_of_their_mean_size": 13.2}}}, {"quantity": "the product's shortest bond from the centre to that ligand, in Å", "methods_and_checks": ["B3LYP-D4 in C-PCM water, with no outer waters. Each species' form was chosen by ωB97M-V, allowing for outer waters, and so needn't be its lowest without them, or in another method."], "members": [{"member": "1,2,4-triazole, as C₂H₃N₃", "note": "In [Co(C₂H₃N₃)₂(H₂O)₄]²⁺.", "B3LYP-D4": 2.093}, {"member": "ammonia, as NH₃", "note": "In [Co(NH₃)₂(H₂O)₄]²⁺.", "B3LYP-D4": 2.131}, {"member": "benzotriazole, as C₆H₅N₃", "note": "In [Co(C₆H₅N₃)₂(H₂O)₄]²⁺.", "B3LYP-D4": 2.101}, {"member": "ethanolamine, as C₂H₇NO", "note": "In [Co(C₂H₇NO)₂(H₂O)₂]²⁺.", "B3LYP-D4": 2.123}, {"member": "ethylenediamine, as C₂H₈N₂", "note": "In [Co(C₂H₈N₂)₂(H₂O)₂]²⁺.", "B3LYP-D4": 2.157}, {"member": "hydroxylamine, as NH₂OH", "note": "In [Co(NH₂OH)₂(H₂O)₄]²⁺.", "B3LYP-D4": 2.042}, {"member": "imidazole, as C₃H₄N₂", "note": "In [Co(C₃H₄N₂)₂(H₂O)₄]²⁺.", "B3LYP-D4": 2.073}, {"member": "pyrazole, as C₃H₄N₂", "note": "In [Co(C₃H₄N₂)₂(H₂O)₄]²⁺.", "B3LYP-D4": 2.079}]}]}